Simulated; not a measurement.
{"formula": "Ta4Ga2CN", "space_group": "P-3m1", "property": "plasma frequency and Fermi velocity", "method": {"name": "r²SCAN", "program": "The DFT code and BoltzTraP2 26.3.1", "known_error": "In our tests on 28 metals, its plasma frequencies missed the measured ones by 13% in the median and were mostly too high, most of all in the magnets Fe and FeSn, at 1.7 and 2.6 times the measured."}, "notes": ["BoltzTraP2 interpolated the bands from 216 irreducible k-points. The sums over the Fermi surface are at 300 K, without spin–orbit coupling. The plasma frequency is Drude's, unscreened. All electrons are taken to have one mean free path λ, which isn't calculated. Correlations that make electrons heavier are left out."], "structure": {"cell": {"a": 3.025, "c": 14.012}, "sites": [["Ta", "2d", "1/3", "2/3", 0.0905], ["Ta", "2d", "1/3", "2/3", 0.4029], ["Ga", "2d", "1/3", "2/3", 0.7526], ["C", "1a", 0, 0, 0], ["N", "1b", 0, 0, 0.5]], "relaxed_in": "r²SCAN", "starting_structure": "a calculated one from the Open Quantum Materials Database"}, "values": {"plasma_frequency_eV": 4.11, "rms_fermi_velocity_1e5_m_per_s": 5.66, "resistivity_times_mean_free_path_1e-16_ohm_m2": 17.5, "lowest_plasma_frequency_eV": 1.87, "highest_plasma_frequency_eV": 4.86, "resistivity_times_mean_free_path_along_best_axis_1e-16_ohm_m2": 12.7, "resistivity_times_mean_free_path_along_worst_axis_1e-16_ohm_m2": 67.9}, "ground_state": {"method": "r²SCAN", "program": "dft", "energy_above_hull_meV_per_atom": 89, "magnetic_order": "none"}, "notes_on_the_results": {"notes": ["The plasma frequency is 4.86 eV in the ab plane and 1.87 along c, with a root mean square of 4.11. On their own k-mesh, these sums have 0.28 states per eV and atom at the Fermi level.", "The resistivity times λ is 12.7 × 10⁻¹⁶ Ω m² in the ab plane and 67.9 along c, with a harmonic mean of 17.5."]}, "run_times": {"this_property": ["r²SCAN single point with band energies (8 atoms, 441 k-points, bands at 100 k-points): 14 s on 4 vCPUs (AMD EPYC).", "r²SCAN single point with band energies, 2 runs (8 atoms, 441 k-points): 9 s (bands at 216 k-points) and 9 s (bands at 320 k-points) on 16 vCPUs (AMD EPYC).", "BoltzTraP2, band interpolation and Boltzmann transport, 2 runs (8 atoms, 6 bands): 7 s (100 irreducible k-points) and 8 s (216 irreducible k-points) on 4 vCPUs (AMD EPYC).", "Together these used 6.7 vCPU-minutes."]}}